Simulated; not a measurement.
{"formula": "KYb(BH4)4", "space_group": "C2/c", "property": "surface energy and band edges", "of": {"face": "(0 1 0)", "termination": "2 H, with 2 H at 0.24 Å, half a plane of H at 0.52 Å, 2 B at 0.61 Å and 2 H at 1.81 Å beneath it as cut"}, "method": {"name": "r²SCAN on a slab", "program": "dft", "known_error": "Magnets with a gap are untested, and on ten faces of other crystals ionisation energies were on average 0.8 eV too low in r²SCAN and 0.4 eV off in HSE06, and up to 1.7 and 1.1 too low."}, "notes": ["The slab was started in the crystal's magnetic order, and no other was tried at the face.", "Its f electrons can settle in other orbitals than the crystal's, which isn't checked directly. In our tests that moved a metal's surface energy by about 0.1 J/m², and made an oxide's far too high.", "The band edges are the crystal's own, and leave out the face's states in the gap.", "The moments are sizes, for each element's outermost atoms, however deep those lie. Each is within a sphere whose radius is about 0.4 of its atom's shortest bond, so a change in that bond at the face changes the value by that alone.", "The cut isn't flat, but goes round some atoms.", "The cut breaks 5.0 K–H (2.67 Å) bonds per nm², for the two new faces together.", "The slab's atoms weren't shaken in DFT, so any distortion that orders the orbitals at the face may have been missed. In our tests with a U on six faces whose ions have a choice of orbitals, shaking lowered two surface energies, by 12 and 23%.", "The slab is bare and stoichiometric. A learned potential (PET-OMat) chose its cut and starting positions, from which r²SCAN relaxed it, with its middle held. A reconstruction may have been missed.", "The remaining notes are on the crystal's structure and ground state.", "r²SCAN binds trivalent Yb too weakly, by about 0.6 eV for each Yb atom beyond its usual error, and divalent YbCl₂ by 0.4, in our tests against measurement. It also puts Yb's filled 4f levels too high, which narrows the gap of a compound of divalent Yb or closes it.", "Beside the open 4f shell of trivalent Ce, Eu or Yb, the gap in r²SCAN usually opens at the 4f levels, and was 4 to 8 times too narrow in our tests on five oxides.", "With spin–orbit coupling a gap in r²SCAN is usually too narrow, so it needn't be nearer the real one than the gap without.", "r²SCAN can choose the wrong magnetic order, or give one to a crystal that really has none."], "caution": "Some of these results are doubtful; see the notes after them.", "structure": {"cell": {"a": 8.298, "b": 12.412, "c": 9.612, "beta": 90.37}, "sites": [["K", "4a", 0, 0, 0], ["Yb", "4e", 0, 0.3659, 0.25], ["B", "8f", 0.0009, 0.2575, 0.0416], ["B", "8f", 0.237, 0.4817, 0.2508], ["H", "8f", 0.0053, 0.2087, 0.9344], ["H", "8f", 0.0201, 0.3545, 0.4807], ["H", "8f", 0.1084, 0.2283, 0.3805], ["H", "8f", 0.1285, 0.2509, 0.1086], ["H", "8f", 0.1407, 0.4905, 0.8403], ["H", "8f", 0.1468, 0.0391, 0.249], ["H", "8f", 0.1662, 0.4844, 0.1378], ["H", "8f", 0.2278, 0.1137, 0.7278]], "relaxed_in": "r²SCAN", "starting_structure": "a measured one from the Crystallography Open Database", "slab": {"atoms": 264, "thickness_A": 18.6, "surface_cell": {"a": 12.74, "b": 12.66, "gamma": 98.4}}}, "values": {"surface_energy_J_per_m2": 0.1, "ionisation_energy_eV": 8.44, "electron_affinity_eV": 7.52, "gap_at_face_eV": 0.45, "filled_surface_states_above_valence_top_eV": 0.46, "tensile_surface_stress_averaged_over_directions_N_per_m": 0.1, "outer_atoms_move_out_from_slab_middle_A": {"H": -0.06}, "moment_within_spheres_of_topmost_atoms_μB": {"Yb": 0.9}, "their_moment_within_spheres_in_the_crystal_μB": {"Yb": 0.9}}, "ground_state": {"method": "r²SCAN", "program": "dft", "energy_above_hull_meV_per_atom": 31, "magnetic_order": "antiferromagnetic", "kind_of_order_is_decided_in_this_method": false}, "notes_on_the_results": {"notes": ["The face is weakly bound and r²SCAN lacks long-range dispersion forces, so its surface energy may be too low.", "A calculation of the band edges in HSE06 failed.", "The values leave out spin–orbit coupling, which takes the crystal's gap from 0.91 to 0.72 eV, and can move both band edges.", "The remaining notes are on the crystal's structure and ground state.", "The crystal's relaxation began in space group Cmcm with 44 atoms in the primitive cell, and didn't keep that symmetry.", "The magnetic order is undecided, since the lowest states are too close to rank with confidence.", "The gap depends on the order: in r²SCAN and on the same k-points, another state, with a net moment of 1.0 μB per formula unit, has a gap that is 0.06 eV narrower."]}, "run_times": {"this_property": ["The learned potential PET-OMat, first guess at the structure, which DFT may not use (88 atoms): 35 s on 4 vCPUs (AMD EPYC).", "The learned potential PET-OMat, screening and relaxations of candidate slabs, 6 runs: from 11 s (at most 96 atoms) to 15 min (at most 200 atoms, 4 faces) on 16 vCPUs, summing to 37 min.", "r²SCAN relaxation in a fixed cell, 6 runs (spin-polarised, cell with vacuum): from 2.6 min (176 atoms, 4 k-points, 6 steps) to 8.3 min (264 atoms, 6 k-points, 8 steps) on 16 vCPUs (AMD EPYC), summing to 26 min.", "r²SCAN single point, 12 runs (spin-polarised): from 83 s (176 atoms, 4 k-points, cell with vacuum) to 7.0 min (264 atoms, 9 k-points, cell with vacuum) on 16 vCPUs (AMD EPYC), summing to 43 min.", "r²SCAN single point with band energies, 5 runs (spin-polarised): from 18 s (44 atoms, 18 k-points, bands at 1 k-point) to 11 min (264 atoms, 12 k-points, bands at 17 k-points, cell with vacuum) on 16 vCPUs (AMD EPYC), summing to 30 min.", "HSE06 single point with band energies (44 atoms, 18 k-points, bands at 6 k-points, spin-polarised): 20 min on 16 vCPUs (AMD EPYC).", "HSE06 single point, with its SCF unconverged, 3 runs (176 atoms, 4 k-points, spin-polarised, cell with vacuum): 40 to 51 min each on 32 vCPUs (Intel Xeon), summing to 2.2 h.", "HSE06 single point (176 atoms, 4 k-points, spin-polarised, cell with vacuum): 6.5 h on 32 vCPUs (Intel Xeon).", "Together these used 321 vCPU-hours.", "These runs were for 3 cuts of its faces together."]}}